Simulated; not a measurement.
{"formula": "BaPb2IF5", "space_group": "P4/nmm", "property": "lattice thermal conductivity", "of": {"temperature_K": 600}, "method": {"name": "the phonons' Boltzmann equation with three-phonon, four-phonon and isotope scattering, and wave-like tunnelling between branches, on forces from r²SCAN", "program": "The DFT code, phono3py 4.13 and FourPhonon 1.3, with our own scripts for the force constants", "known_error": "In our tests near 300 K, some in PBEsol, crystals that were too anharmonic for this method or had imaginary modes came out at 0.3 to 4 times the measured value."}, "notes": ["The crystal is taken as perfectly ordered, and any mixing of its elements on one kind of site, as in a solid solution, would usually lower the conductivity, and greatly if their masses differ widely.", "An element's sites are numbered in the order in which the structure lists them.", "Wavevectors q are in the reciprocal axes of the conventional cell.", "The vibrations are calculated without spin–orbit coupling, which can shift them with such heavy atoms.", "The remaining notes are on the crystal's structure and ground state.", "Without spin–orbit coupling, the gap in r²SCAN of a halide of Tl or Pb is typically about 10% too narrow.", "With spin–orbit coupling a gap in r²SCAN is usually too narrow, so it needn't be nearer the real one than the gap without."], "caution": "Some of these results are doubtful; see the notes after them.", "structure": {"origin_choice": 2, "cell": {"a": 6.05, "c": 10.006}, "sites": [["Ba", "2a", 0.75, 0.25, 0], ["Pb", "2c", 0.25, 0.25, 0.2629], ["Pb", "2c", 0.25, 0.25, 0.6961], ["I", "2b", 0.75, 0.25, 0.5], ["F", "2c", 0.25, 0.25, 0.0344], ["F", "8j", 0.0141, 0.0141, 0.8222]], "relaxed_in": "r²SCAN", "starting_structure": "a calculated one from the Materials Project"}, "values": {"conductivity_W_per_m_K": null}, "ground_state": {"method": "r²SCAN", "program": "dft", "energy_above_hull_meV_per_atom": 0, "magnetic_order": "none"}, "notes_on_the_results": {"notes": ["The conductivity isn't settled, since in displacements as large as thermal motion's at 600 K the cubic forces are 33.0% of the harmonic ones, and we trust force constants of the lattice at rest only up to 30%. The fitted force constants give no imaginary phonon.", "Its phonons' widths are on average 23.7% of their frequencies, counting none as over 100%, where we trust this perturbation theory only up to 8%. Without four-phonon scattering, whose calculated rates are unsure once they are so high, the mean width would be 12.8%. The solution itself came to 0.49 W/(m K), as a mean over directions. That and the figures below may be far off, and count as no values. In our tests, crystals that were too anharmonic mostly came out at 0.4 to 0.9 times their measured conductivities, but CuI at 4 times. The force constants were fitted to the forces in 66 randomly displaced supercells, with Born charges found by perturbation theory with r²SCAN.", "By direction, the solution came to 0.59 W/(m K) in the plane of a and b, and 0.31 along c.", "The heat capacity is 2.00 MJ/(m³ K). In displacements as large as classical thermal motion's, the cubic forces are 33% of the harmonic ones. The strongest bonds set that figure, which says little of a loosely held atom. Over all the modes, most of which carry little heat, the phonons' widths are on average 23.7% of their frequencies, and would be 12.8% without four-phonon scattering. Four-phonon collisions make 45% of the scattering of those that carry the heat.", "Half of the heat is carried by phonons below 49 cm⁻¹, and nine tenths below 202, in a spectrum that reaches 378. Half is carried by free paths of over 0.78 nm, in modes that hold 4.1% of the heat capacity. Half is carried by phonons that are faster than 1.2 km/s, and half by those that live longer than 0.77 ps. These medians follow whichever modes still carry the heat, so more scattering can raise them.", "By frequency, in steps of 50 cm⁻¹ from zero, the shares of the heat are 50, 27, 7, 5, 5 and 2%, with 3% above 300. By branch, counted from the lowest at each wavevector, the first 6 carry 13, 16, 17, 3, 1 and 1%, and the other 48 together 49%.", "These are the 8 modes with the largest shares of the heat on this mesh of 405 wavevectors, each with its number of equivalent wavevectors, its frequency, speed and lifetime, and their joint share: branch 3 at q = (1/9, 0, 0), ×4, 18 cm⁻¹, 2.8 km/s, 4.3 ps, 4.5%; branch 3 at q = (0, 0, 1/5), ×2, 17 cm⁻¹, 2.5 km/s, 9.3 ps, 4.2%; branch 1 at q = (1/9, 0, 1/5), ×8, 11 cm⁻¹, 1.3 km/s, 6.2 ps, 2.3%; branch 2 at q = (1/9, 0, 0), ×4, 14 cm⁻¹, 2.1 km/s, 3.9 ps, 2.3%; branch 2 at q = (2/9, 1/9, 0), ×8, 22 cm⁻¹, 1.9 km/s, 2.2 ps, 1.4%; branch 3 at q = (1/9, 0, 1/5), ×8, 24 cm⁻¹, 2.3 km/s, 1.0 ps, 1.3%; branch 1 at q = (1/9, 0, 0), ×4, 8 cm⁻¹, 1.5 km/s, 4.0 ps, 1.2%; branch 2 at q = (2/9, 0, 0), ×4, 26 cm⁻¹, 1.9 km/s, 3.2 ps, 1.1%. The modes nearest Γ also stand for the longer waves that the mesh misses, so their shares, and those of the lowest frequencies, depend on the mesh. The four-phonon rates are sampled at random, so the lifetime and share of a mode that is scattered mostly that way can be far off.", "It would be 41% higher without four-phonon scattering, the same with one isotope of each element, and the same by relaxation times, which treat every collision as resisting the flow. Tunnelling between modes gives 69% of it, or 0.34 W/(m K), which is left out of the shares of the heat above. Our own correction for the longest sound waves, which phono3py's mesh samples poorly, gives 3% of the conductivity. In grains of 100 nm, whose walls scatter every phonon, it is 0.49 W/(m K), or 100% as much. That includes 0.34 W/(m K) of tunnelling, which was calculated again with the walls' scattering added to the modes' widths. Of the heat in those grains, tunnelling aside, half is carried below 53 cm⁻¹ and nine tenths below 205, and the lowest three branches carry 44%. With tunnelling, the conductivity within such a grain is 0.58 W/(m K) along a, 0.58 along b and 0.30 along c. Tunnelling isn't calculated again for the mean values without four-phonon scattering and with one isotope of each element, but is held at 0.34 W/(m K).", "By the fitted force constants, the lowest optical mode at Γ is 33 cm⁻¹, moving the atoms mostly perpendicular to c, with 45% of its kinetic energy on Pb (42% on Pb2), 28% on F (16% on F1 and 12% on F2) and 23% on Ba; and the lowest mode of the waves that double the cell, at Z, is 18 cm⁻¹, moving the atoms mostly perpendicular to c, with 63% of its kinetic energy on Pb (32% on Pb1 and 31% on Pb2), 26% on Ba and 11% on F. Under 40 cm⁻¹ the fit can be off by tens of cm⁻¹, and can hide a weak instability. A mode can be low because its atoms are heavy, so these shares needn't show which atom is held most loosely.", "At 600 K its phonons are strongly damped. Heat then also shifts their frequencies, which is left out, and can change the value by a third or more.", "A separate calculation of its harmonic spectrum, by frozen waves, found no imaginary mode at its own wavevectors."]}, "run_times": {"this_property": ["Drawing of randomly displaced supercells: 3 s on 4 vCPUs (AMD EPYC).", "r²SCAN single point, 32 runs: from 8 s (90 atoms, 2 k-points) to 28 s (90 atoms, 4 k-points) on 16 vCPUs (AMD EPYC), summing to 8.1 min.", "r²SCAN single point, 38 runs: from 16 s (72 atoms, 1 k-point) to 28 s (72 atoms, 2 k-points) on 4 vCPUs (AMD EPYC), summing to 15 min.", "r²SCAN DFPT permittivity and Born charges with their ground state (18 atoms, 36 k-points, further k-points of its own for the field's response): 23 s on 16 vCPUs (AMD EPYC).", "phono3py and FourPhonon, phonon Boltzmann transport with three-phonon scattering and randomly sampled four-phonon processes, after a fit of force constants to given forces (18 atoms, 405 three-phonon q-points): 2.9 min on 16 vCPUs (AMD EPYC).", "Together these used 4.0 vCPU-hours."]}}